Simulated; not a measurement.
{"formula": "Sc3(SeO3)4F", "space_group": "P6_3", "property": "electric field gradients and quadrupole couplings", "method": {"name": "r²SCAN", "program": "dft", "known_error": "In our tests on 74 crystals, 83 quadrupole couplings of various elements lay typically 10% from the measured ones, and within 25% four times in five, though small ones can be far off."}, "notes": ["The gradients are for atoms at rest. Vzz is the tensor's principal value of largest size. A coupling is the size of eQVzz/h, for the isotope's tabulated quadrupole moment Q (Stone, IAEA, INDC(NDS)-0833, 2021). A site's number counts its element's sites in the structure's order.", "The remaining notes are on the crystal's structure and ground state.", "The gap in r²SCAN is typically 20 to 30% too narrow, by our tests."], "structure": {"cell": {"a": 9.66, "c": 6.783}, "sites": [["Sc", "6c", 0.0685, 0.5287, 0], ["Se", "2b", "1/3", "2/3", 0.599], ["Se", "6c", 0.1402, 0.3003, 0.2828], ["O", "6c", 0.0767, 0.719, 0.4577], ["O", "6c", 0.0984, 0.4551, 0.2926], ["O", "6c", 0.1107, 0.7553, 0.0685], ["O", "6c", 0.1544, 0.5378, 0.7103], ["F", "2b", "1/3", "2/3", 0.0327]], "relaxed_in": "r²SCAN", "starting_structure": "a guess, made by putting other elements into another crystal's structure, and relaxing or resizing it with learned potentials"}, "values": {"sites": {"Sc": {"Vzz_1e21_V_per_m2": 3.38, "asymmetry": 0.44, "Vzz_axis": "at right angles to c", "isotope": "45Sc", "quadrupole_coupling_size_MHz": 18.0, "highest_NQR_line_MHz": 3.78}, "Se1": {"Vzz_1e21_V_per_m2": -37.9, "asymmetry": 0.0}, "Se2": {"Vzz_1e21_V_per_m2": -37.2, "asymmetry": 0.08}, "O1": {"Vzz_1e21_V_per_m2": 13.8, "asymmetry": 0.08, "isotope": "17O", "quadrupole_coupling_size_MHz": 8.56, "highest_NQR_line_MHz": 2.56}, "O2": {"Vzz_1e21_V_per_m2": 13.8, "asymmetry": 0.34, "isotope": "17O", "quadrupole_coupling_size_MHz": 8.53, "highest_NQR_line_MHz": 2.5}, "O3": {"Vzz_1e21_V_per_m2": 13.8, "asymmetry": 0.05, "isotope": "17O", "quadrupole_coupling_size_MHz": 8.52, "highest_NQR_line_MHz": 2.56}, "O4": {"Vzz_1e21_V_per_m2": 13.8, "asymmetry": 0.26, "isotope": "17O", "quadrupole_coupling_size_MHz": 8.57, "highest_NQR_line_MHz": 2.54}, "F": {"Vzz_1e21_V_per_m2": -6.42, "asymmetry": 0.0}}}, "ground_state": {"method": "r²SCAN", "program": "dft", "energy_above_hull_meV_per_atom": 1, "magnetic_order": "none"}, "run_times": {"this_property": ["r²SCAN single point with electric field gradients (40 atoms, 96 k-points): 22 s on 16 vCPUs (AMD EPYC)."]}}